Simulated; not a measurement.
{"series": "Knocking atoms off bare Ge(100), with buckled dimers (p(2×2)), then modified (added O: 8 in the cell, or 6.3 per nm²), along the normal", "what_changes": "the kicked atoms", "about": "These values are gathered from the members' own records, and the series may have further members that aren't given here. A pair of members is compared in the methods that have both. The methods disagree on it if two put it in opposite orders, each by more than any stated margin, and it's otherwise too close to tell if one is within that margin. Signs are counted likewise. A percentage is null where the mean size is within the margin. Agreement between methods doesn't show that they're right.", "quantities": [{"quantity": "the least kick that takes it off, in eV", "methods_and_checks": ["Molecular dynamics in r²SCAN in VASP, on few k-points, with each threshold found to within 3%. Where surfaces are compared, each has one site, chosen for its few bonds to the host, and beside a foreign atom if any is. It needn't be the easiest site. A group's atoms all get the same velocity, and the threshold for a recoil of just one of them could be quite different. A sample was searched again in other functionals. Three thresholds in r²SCAN were checked against electron-beam damage. A threshold's largest part is the energy to free an atom, which was checked by 24 elements' cohesive energies, without zero-point or spin–orbit terms. In r²SCAN those are a mean of 0.36 eV (6%) off, and the differences between elements 0.51 eV (25%), of which 94% have the right sign. The three thresholds meet the marks that were set beforehand, but those differences miss theirs, of 20%, so a comparison between elemental solids is rough."], "members": [{"member": "Ge from atom 63, with 2 bonds to O", "r²SCAN": 12.1}, {"member": "GeO from atom 63, with 2 bonds to Ge and O", "r²SCAN": 6.84}, {"member": "O from atom 74, with 2 bonds to Ge", "note": "It probably has to squeeze past another atom. After a weaker kick it comes back while moving fast sideways, and might then bounce off.", "r²SCAN": 8.5}]}, {"quantity": "the frozen removal energy, in eV", "methods_and_checks": ["In VASP, on few k-points. The energy to take the kicked atoms far away with every atom frozen, theirs and the slab's, as single points on the r²SCAN structure. The slab and the free atoms are each neutral, and each the lowest that a few starting spins led to. The other methods start from r²SCAN's electronic states, and only rVV10 has long-range dispersion. Nothing relaxes, so it's more than a desorption energy. It can't be measured."], "members": [{"member": "Ge from atom 63, with 2 bonds to O", "r²SCAN": 8.37, "r²SCAN+rVV10": 8.48, "PBEsol": 8.51, "RPBE": 7.5, "HSE06": 8.34}, {"member": "GeO from atom 63, with 2 bonds to Ge and O", "r²SCAN": 5.75, "r²SCAN+rVV10": 5.9, "PBEsol": 5.32, "RPBE": 4.43, "HSE06": 5.92}, {"member": "O from atom 74, with 2 bonds to Ge", "r²SCAN": 7.08, "r²SCAN+rVV10": 7.13, "PBEsol": 7.39, "RPBE": 6.5, "HSE06": 6.92}], "agreement": {"margin": 0.1, "all methods": {"on_each_member's_sign": {"agree": 3, "disagree": 0}, "on_each_pair's_order": {"agree": 3, "disagree": 0}}, "r²SCAN+rVV10 against r²SCAN": {"on_each_member's_sign": {"agree": 3, "disagree": 0}, "on_each_pair's_order": {"agree": 3, "disagree": 0}, "mean_difference": 0.103, "mean_absolute_difference_as_percent_of_the_mean_size": 1.5, "mean_absolute_difference_in_changes_between_members_as_percent_of_their_mean_size": 3.8}, "PBEsol against r²SCAN": {"on_each_member's_sign": {"agree": 3, "disagree": 0}, "on_each_pair's_order": {"agree": 3, "disagree": 0}, "mean_difference": 0.00667, "mean_absolute_difference_as_percent_of_the_mean_size": 4.2, "mean_absolute_difference_in_changes_between_members_as_percent_of_their_mean_size": 28.2}, "RPBE against r²SCAN": {"on_each_member's_sign": {"agree": 3, "disagree": 0}, "on_each_pair's_order": {"agree": 3, "disagree": 0}, "mean_difference": -0.923, "mean_absolute_difference_as_percent_of_the_mean_size": 13.1, "mean_absolute_difference_in_changes_between_members_as_percent_of_their_mean_size": 28.2}, "HSE06 against r²SCAN": {"on_each_member's_sign": {"agree": 3, "disagree": 0}, "on_each_pair's_order": {"agree": 3, "disagree": 0}, "mean_difference": -0.00667, "mean_absolute_difference_as_percent_of_the_mean_size": 1.7, "mean_absolute_difference_in_changes_between_members_as_percent_of_their_mean_size": 12.6}}}]}